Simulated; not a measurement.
{"material": "Zn(0001) on CoSi(110) (FeSi structure)", "family": "metal films on silicides and a germanide", "design": {"metal": "Zn(0001)", "substrate": "CoSi(110)"}, "interface": "Zn(0001) on CoSi(110) (FeSi structure)", "metal_structure": "hcp", "model": "A clean film on a clean face, at 0 K. It is strained to a common cell with at least six of its atoms to a layer, and never to a smaller one or a multiple of that, even where the two lattices match, so it usually meets the face at many different sites. The work of adhesion is the work to part them, or twice the metal's surface energy if that is less. The contact angle follows from it by the Young–Dupré equation.", "method": "r²SCAN+rVV10 with PAW at 450 eV, in the DFT code. The learned potential PET-MAD searched for the face's reconstruction and the film's placing, and DFT relaxed the lowest that it found, with the ceramic's lower half held and the film's outer layers rigid. There is no dipole correction. Each material's crystal and surface energy, and an insulator's band edges, were calculated once beforehand, and aren't among this design's timed runs.", "check_against_measurements": {"summary": "No measurement of wetting was found for these crystals, so the values are unchecked. On insulating oxides and halides, the same method's changes were 0.73 J/m² off, against 0.84 for predicting none.", "properties": {}}, "caution": "Some of these results are doubtful; see the notes after them.", "work_of_adhesion_J_per_m2": 1.15, "work_to_part_J_per_m2": 1.63, "work_to_part_before_sides_relax_J_per_m2": 3.03, "work_to_part_by_PET_MAD_J_per_m2": 1.58, "given_back_as_sides_relax_J_per_m2": {"film": 1.31, "ceramic": 0.09}, "contact_angle_degrees": 0, "metal_surface_energy_J_per_m2": 0.58, "ceramic_surface_energy_mean_of_both_faces_J_per_m2": 2.45, "first_layer_above_highest_ceramic_atom_angstrom": 1.64, "first_layer_to_nearest_ceramic_atom": {"Zn–Si": {"least_angstrom": 2.48, "mean_angstrom": 2.73, "film_atoms": 14, "film_atoms_near_the_least": 12, "near_means_within_angstrom": 0.35}, "Zn–Co": {"least_angstrom": 2.4, "mean_angstrom": 2.96, "film_atoms": 14, "film_atoms_near_the_least": 8, "near_means_within_angstrom": 0.35}}, "in_the_top_angstrom_of_a_cell_of_the_bare_face": "2 Si and 1 Co", "area_angstrom2": 81.2, "film_principal_strains": [0.0132, -0.0348], "angle_as_laid_between_film_shortest_in_plane_bond_and_face_shortest_repeat_degrees": 31.2, "k_mesh": [6, 2, 1], "crystals": ["CoSi is indexed in P213, with a = 4.376 Å, as DFT relaxed it. It started from the Crystallography Open Database's entry 1010036, which PET-MAD relaxed first."], "structure_relaxed_by_PET_MAD": {"cell_angstrom": [[0.0, 4.376, 0.0], [-18.564, 0.0, 0.0], [0.0, 0.0, 29.129]], "elements": ["Si", "Si", "Si", "Co", "Co", "Co", "Si", "Si", "Si", "Co", "Co", "Co", "Co", "Co", "Co", "Co", "Co", "Co", "Si", "Si", "Si", "Si", "Si", "Si", "Si", "Si", "Si", "Co", "Co", "Co", "Si", "Si", "Si", "Co", "Co", "Co", "Co", "Co", "Co", "Co", "Co", "Co", "Si", "Si", "Si", "Si", "Si", "Si", "Si", "Si", "Si", "Co", "Co", "Co", "Si", "Si", "Si", "Co", "Co", "Co", "Co", "Co", "Co", "Co", "Co", "Co", "Si", "Si", "Si", "Si", "Si", "Si", "Zn", "Zn", "Zn", "Zn", "Zn", "Zn", "Zn", "Zn", "Zn", "Zn", "Zn", "Zn", "Zn", "Zn", "Zn", "Zn", "Zn", "Zn", "Zn", "Zn", "Zn", "Zn", "Zn", "Zn", "Zn", "Zn", "Zn", "Zn", "Zn", "Zn", "Zn", "Zn", "Zn", "Zn", "Zn", "Zn", "Zn", "Zn", "Zn", "Zn", "Zn", "Zn", "Zn", "Zn", "Zn", "Zn", "Zn", "Zn", "Zn", "Zn", "Zn", "Zn", "Zn", "Zn", "Zn", "Zn"], "positions_angstrom": [[-2.959, 2.656, 5.5], [-9.147, 2.656, 5.5], [-15.336, 2.656, 5.5], [-2.418, 0.489, 6.094], [-8.607, 0.489, 6.094], [-14.795, 0.489, 6.094], [-0.535, 1.741, 6.042], [-6.723, 1.741, 6.042], [-12.911, 1.741, 6.042], [-0.067, 3.885, 6.728], [-6.255, 3.885, 6.728], [-12.443, 3.885, 6.728], [-4.607, 1.748, 6.892], [-10.795, 1.748, 6.892], [-16.983, 1.748, 6.892], [-2.205, 2.664, 7.656], [-8.393, 2.664, 7.656], [-14.581, 2.664, 7.656], [-4.101, 3.984, 7.426], [-10.289, 3.984, 7.426], [-16.477, 3.984, 7.426], [-1.541, 0.422, 8.167], [-7.729, 0.422, 8.167], [-13.917, 0.422, 8.167], [-18.536, 2.6, 8.536], [-6.16, 2.6, 8.536], [-12.348, 2.6, 8.536], [-5.522, 0.472, 9.136], [-11.71, 0.472, 9.136], [-17.898, 0.472, 9.136], [-3.682, 1.784, 9.112], [-9.87, 1.784, 9.112], [-16.058, 1.784, 9.112], [-3.094, 3.92, 9.768], [-9.282, 3.92, 9.768], [-15.47, 3.92, 9.768], [-1.538, 1.736, 10.034], [-7.73, 1.733, 10.043], [-13.919, 1.73, 10.034], [-5.302, 2.668, 10.67], [-11.488, 2.655, 10.658], [-17.669, 2.659, 10.664], [-0.961, 3.977, 10.668], [-7.157, 3.976, 10.674], [-13.345, 3.97, 10.663], [-4.644, 0.418, 11.248], [-10.84, 0.405, 11.244], [-17.02, 0.417, 11.253], [-3.073, 2.622, 11.64], [-9.275, 2.613, 11.65], [-15.463, 2.61, 11.641], [-2.417, 0.48, 12.205], [-8.624, 0.471, 12.221], [-14.81, 0.465, 12.206], [-0.542, 1.8, 12.285], [-6.745, 1.795, 12.304], [-12.945, 1.785, 12.271], [0.003, 3.947, 12.852], [-6.198, 3.941, 12.867], [-12.404, 3.916, 12.841], [-4.595, 1.734, 13.057], [-10.817, 1.719, 13.051], [-16.969, 1.718, 13.093], [-2.177, 2.702, 13.777], [-8.432, 2.677, 13.825], [-14.605, 2.672, 13.785], [-4.08, 3.986, 13.758], [-10.322, 3.959, 13.76], [-16.459, 3.962, 13.768], [-1.483, 0.502, 14.329], [-7.72, 0.439, 14.322], [-13.862, 0.468, 14.328], [-22.907, 3.901, 16.789], [-20.509, 3.358, 16.323], [-18.517, 5.193, 16.58], [-14.898, 3.522, 16.274], [-12.302, 4.77, 16.574], [-9.318, 3.749, 16.249], [-6.139, 2.781, 14.991], [-22.279, 6.009, 15.416], [-18.431, 7.082, 14.992], [-16.167, 5.837, 15.518], [-12.48, 6.979, 15.05], [-10.282, 5.946, 15.436], [-7.933, 6.013, 16.473], [-24.127, 6.053, 17.094], [-24.207, 3.351, 19.004], [-21.297, 3.217, 18.779], [-18.603, 3.146, 18.06], [-16.12, 3.306, 18.83], [-13.563, 3.343, 18.526], [-10.988, 3.344, 18.89], [-8.403, 3.302, 18.714], [-22.636, 5.44, 19.001], [-20.001, 5.418, 18.889], [-17.409, 5.458, 18.971], [-14.952, 5.58, 17.888], [-12.33, 5.561, 19.02], [-9.851, 5.524, 18.118], [-7.124, 5.481, 18.968], [-22.845, 4.044, 21.259], [-20.193, 4.044, 21.259], [-17.541, 4.044, 21.259], [-14.889, 4.044, 21.259], [-12.237, 4.044, 21.259], [-9.585, 4.044, 21.259], [-6.933, 4.044, 21.259], [-21.519, 6.231, 21.259], [-18.867, 6.231, 21.259], [-16.215, 6.231, 21.259], [-13.563, 6.231, 21.259], [-10.911, 6.231, 21.259], [-8.259, 6.231, 21.259], [-24.171, 6.231, 21.259], [-24.171, 3.314, 23.629], [-21.519, 3.314, 23.629], [-18.867, 3.314, 23.629], [-16.215, 3.314, 23.629], [-13.563, 3.314, 23.629], [-10.911, 3.314, 23.629], [-8.259, 3.314, 23.629], [-22.845, 5.502, 23.629], [-20.193, 5.502, 23.629], [-17.541, 5.502, 23.629], [-14.889, 5.502, 23.629], [-12.237, 5.502, 23.629], [-9.585, 5.502, 23.629], [-6.933, 5.502, 23.629]]}, "structure_relaxed_by_DFT": {"cell_angstrom": [[0.0, 4.376, 0.0], [-18.564, 0.0, 0.0], [0.0, 0.0, 29.129]], "elements": ["Si", "Si", "Si", "Co", "Co", "Co", "Si", "Si", "Si", "Co", "Co", "Co", "Co", "Co", "Co", "Co", "Co", "Co", "Si", "Si", "Si", "Si", "Si", "Si", "Si", "Si", "Si", "Co", "Co", "Co", "Si", "Si", "Si", "Co", "Co", "Co", "Co", "Co", "Co", "Co", "Co", "Co", "Si", "Si", "Si", "Si", "Si", "Si", "Si", "Si", "Si", "Co", "Co", "Co", "Si", "Si", "Si", "Co", "Co", "Co", "Co", "Co", "Co", "Co", "Co", "Co", "Si", "Si", "Si", "Si", "Si", "Si", "Zn", "Zn", "Zn", "Zn", "Zn", "Zn", "Zn", "Zn", "Zn", "Zn", "Zn", "Zn", "Zn", "Zn", "Zn", "Zn", "Zn", "Zn", "Zn", "Zn", "Zn", "Zn", "Zn", "Zn", "Zn", "Zn", "Zn", "Zn", "Zn", "Zn", "Zn", "Zn", "Zn", "Zn", "Zn", "Zn", "Zn", "Zn", "Zn", "Zn", "Zn", "Zn", "Zn", "Zn", "Zn", "Zn", "Zn", "Zn", "Zn", "Zn", "Zn", "Zn", "Zn", "Zn", "Zn", "Zn"], "positions_angstrom": [[-2.959, 2.656, 5.5], [-9.147, 2.656, 5.5], [-15.336, 2.656, 5.5], [-2.418, 0.489, 6.094], [-8.607, 0.489, 6.094], [-14.795, 0.489, 6.094], [-0.535, 1.741, 6.042], [-6.723, 1.741, 6.042], [-12.911, 1.741, 6.042], [-0.067, 3.885, 6.728], [-6.255, 3.885, 6.728], [-12.443, 3.885, 6.728], [-4.607, 1.748, 6.892], [-10.795, 1.748, 6.892], [-16.983, 1.748, 6.892], [-2.205, 2.664, 7.656], [-8.393, 2.664, 7.656], [-14.581, 2.664, 7.656], [-4.101, 3.984, 7.426], [-10.289, 3.984, 7.426], [-16.477, 3.984, 7.426], [-1.541, 0.422, 8.167], [-7.729, 0.422, 8.167], [-13.917, 0.422, 8.167], [-18.536, 2.6, 8.536], [-6.16, 2.6, 8.536], [-12.348, 2.6, 8.536], [-5.522, 0.472, 9.136], [-11.71, 0.472, 9.136], [-17.898, 0.472, 9.136], [-3.682, 1.784, 9.112], [-9.87, 1.784, 9.112], [-16.058, 1.784, 9.112], [-3.094, 3.92, 9.768], [-9.282, 3.92, 9.768], [-15.47, 3.92, 9.768], [-1.538, 1.744, 10.044], [-7.731, 1.742, 10.051], [-13.92, 1.733, 10.045], [-5.301, 2.673, 10.67], [-11.488, 2.653, 10.659], [-17.667, 2.662, 10.669], [-0.962, 3.982, 10.671], [-7.16, 3.983, 10.674], [-13.348, 3.969, 10.666], [-4.644, 0.429, 11.244], [-10.841, 0.404, 11.24], [-17.021, 0.422, 11.252], [-3.075, 2.627, 11.642], [-9.276, 2.614, 11.653], [-15.463, 2.604, 11.646], [-2.425, 0.484, 12.204], [-8.638, 0.47, 12.214], [-14.82, 0.456, 12.209], [-0.544, 1.805, 12.279], [-6.756, 1.806, 12.296], [-12.947, 1.776, 12.268], [0.003, 3.951, 12.868], [-6.201, 3.96, 12.864], [-12.401, 3.908, 12.845], [-4.602, 1.741, 13.061], [-10.821, 1.704, 13.054], [-16.97, 1.702, 13.115], [-2.171, 2.716, 13.787], [-8.43, 2.679, 13.828], [-14.597, 2.66, 13.796], [-4.087, 3.994, 13.741], [-10.329, 3.952, 13.759], [-16.452, 3.953, 13.759], [-1.486, 0.521, 14.327], [-7.746, 0.446, 14.308], [-13.851, 0.458, 14.33], [-22.93, 3.892, 16.721], [-20.502, 3.402, 16.321], [-18.552, 5.253, 16.601], [-14.846, 3.517, 16.297], [-12.213, 4.65, 16.567], [-9.281, 3.78, 16.266], [-6.138, 2.791, 14.961], [-22.27, 6.019, 15.402], [-18.425, 7.098, 14.992], [-16.14, 5.822, 15.512], [-12.49, 6.935, 15.05], [-10.265, 5.983, 15.433], [-7.936, 6.034, 16.458], [-24.129, 6.041, 17.052], [-24.199, 3.321, 18.991], [-21.37, 3.243, 18.764], [-18.663, 3.195, 18.107], [-16.17, 3.351, 18.871], [-13.62, 3.399, 18.642], [-10.992, 3.353, 18.903], [-8.406, 3.288, 18.758], [-22.708, 5.444, 18.994], [-20.053, 5.451, 18.918], [-17.454, 5.496, 18.97], [-14.984, 5.629, 17.871], [-12.351, 5.585, 18.967], [-9.874, 5.543, 18.111], [-7.114, 5.454, 18.922], [-22.837, 4.028, 21.22], [-20.185, 4.028, 21.22], [-17.533, 4.028, 21.22], [-14.881, 4.028, 21.22], [-12.229, 4.028, 21.22], [-9.577, 4.028, 21.22], [-6.925, 4.028, 21.22], [-21.511, 6.216, 21.22], [-18.859, 6.216, 21.22], [-16.207, 6.216, 21.22], [-13.555, 6.216, 21.22], [-10.903, 6.216, 21.22], [-8.251, 6.216, 21.22], [-24.163, 6.216, 21.22], [-24.163, 3.299, 23.59], [-21.511, 3.299, 23.59], [-18.859, 3.299, 23.59], [-16.207, 3.299, 23.59], [-13.555, 3.299, 23.59], [-10.903, 3.299, 23.59], [-8.251, 3.299, 23.59], [-22.837, 5.486, 23.59], [-20.185, 5.486, 23.59], [-17.533, 5.486, 23.59], [-14.881, 5.486, 23.59], [-12.229, 5.486, 23.59], [-9.577, 5.486, 23.59], [-6.925, 5.486, 23.59]]}, "work_of_adhesion_is_capped": "The calculated work to part is larger than the metal's own work of cohesion, so the work of adhesion is the latter. The work to part is the interface's, and a margin of under about 0.1 J/m² doesn't settle which would break first.", "notes_on_the_results": {"warnings": ["The first layer's atoms have moved sideways against one another by 0.8 Å in rms, so that layer has turned or rearranged under the rest of the film, and the results are for that structure. In PET-MAD this placing takes 1.58 J/m² to part, against a median of 1.54 for all 16.", "The first layer has been pulled out of shape. For 3 of its 14 Zn, the nearest atom of the film's other layers is 3.66 to 4.10 Å away, against 2.78 Å as it was laid. Parting the film just behind that layer wasn't calculated.", "In every placing that PET-MAD tried, some atom left its layer, so this interface is not abrupt."]}, "run_times": ["search of a film's placings with PET-MAD (128 atoms): 234 s on 16 vCPUs (AMD EPYC).", "r²SCAN+rVV10 relaxation of a slab, 6 runs (56 to 128 atoms): 33 to 811 s each on 16 vCPUs (AMD EPYC, Intel Xeon)."]}